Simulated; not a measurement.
{"formula": "ZnGa2S4", "space_group": "P-42m", "property": "point defect", "of": {"defect": "Li on Zn's site"}, "method": {"name": "DD-RSH-CAM supercell at one k-point, with the atoms held where r²SCAN left them after a search in PBEsol, and corrected for its size", "program": "VASP 6.6.1, with our DFT code for the band gap and the permittivities, and pydefect 0.10.1 for the correction", "known_error": "Four deep acceptors' levels were 0.4 to 1.2 eV deeper than measured."}, "notes": ["Charges from +1 to −1 were calculated, in a supercell of 56 atoms whose images lie 10.8 Å apart. There, at one mean-value k-point, away from Γ, VASP relaxed ten defect structures with PBEsol, and then, with r²SCAN, the best at each charge that the defect held. A relaxation stops, often at its first step in the second functional, once it is predicted to gain under 4 meV more in the first or 8 meV in the second, and that gain is counted. One that runs out of steps may have up to 50 meV left. The size correction (after Kumagai and Oba) uses a static permittivity of 8.5 to 9.1 by axis.", "Only the nearest neighbours are listed, so longer bonds may be left out.", "The remaining notes are on the crystal's structure and ground state.", "A real form can lie above another if it is made at high pressure or temperature. DFT can also misrank two forms, as r²SCAN puts rutile above anatase, and hcp Co above bcc.", "The gap in r²SCAN is typically 20 to 30% too narrow, by our tests."], "caution": "The crystal's structure or ground state is in some doubt; see the notes after the results.", "values": {"host_band_gap_eV": 3.75, "stable_charges": [0, -1], "further_charges_may_be_stable": true, "transition_levels": [{"charges": "0/-1", "above_valence_band_eV": 0.86, "below_conduction_band_eV": 2.89}]}, "structure": {"cell": {"a": 5.191, "c": 5.387}, "sites": [["Zn", "1a", 0, 0, 0], ["Ga", "2f", 0.5, 0, 0.5], ["S", "4n", 0.2621, 0.2621, 0.2453]], "relaxed_in": "r²SCAN", "starting_structure": "a calculated one from the Materials Project"}, "ground_state": {"method": "r²SCAN", "program": "our DFT code", "energy_above_hull_meV_per_atom": 9, "magnetic_order": "none"}, "notes_on_the_results": {"notes": ["VASP then ran DD-RSH-CAM on three of the defect's structures and on the perfect cell, with the atoms held. Those are the states that were stable in r²SCAN or might become so, and the hybrid hasn't tested any other charge. The valence-band top is the perfect cell's highest level, moved by r²SCAN's step from its k-point to the true top, and the gap of 3.8 eV is DD-RSH-CAM's by our DFT code. DD-RSH-CAM's share of exact exchange falls from 100% at short range to 18% at long range, which is the inverse of the crystal's electronic permittivity, and is half way between at 0.4 Å.", "As the Fermi level rises through the gap, the defect's charge goes from 0 to −1. (0/−1) lies 0.86 eV above the valence-band top and 2.89 eV below the conduction-band bottom. No positive state was found to be stable in the gap (but no starting structure put a second hole into the first one's distortion).", "Counting from the valence-band top, the study from r²SCAN's energies, in HSE06's gap of 3.2 eV, has (0/−1) at 0.78 eV. That puts (0/−1) 2.40 eV below HSE06's conduction-band bottom. That study's energy at a charge of 0 isn't plain r²SCAN's, whose self-interaction tends to spread a carrier. The trapped hole's energy is taken from its orbital, as calculated in the same structure without that carrier.", "At a charge of −1, it has 4 S at 2.37 to 2.41 Å, where Zn had 4 S at 2.33 Å. At a charge of 0, with one unpaired electron and 84% of the atoms' spin on two S, it has 4 S at 2.29 to 2.43 Å, where Zn had 4 S at 2.33 Å, and lies 0.3 Å off the site.", "With self-interaction taken out, the study in r²SCAN traps a hole 0.78 eV from the valence-band top, at a charge of 0. Methods can differ by half an eV or more on such a carrier, even on one structure.", "The remaining notes are on the crystal's structure and ground state.", "The crystal lies 9 meV per atom above another structure of this formula, one from the Materials Project in space group I-4."]}, "run_times": {"this_property": ["Our DFT code, r²SCAN DFPT permittivity and Born charges with their ground state (7 atoms, 96 k-points, further k-points of its own for the field's response): 44 s on 4 vCPUs (AMD EPYC).", "Our DFT code, RPA@r²SCAN dielectric matrix at one q-point with its ground state (7 atoms, 4 k-points, 1,303 empty bands, 150 eV screening cutoff): 28 s on 16 vCPUs (Intel Xeon).", "Our DFT code, DD-RSH-CAM single point (7 atoms, 54 k-points): 18 s on 16 vCPUs (Intel Xeon).", "Our DFT code, DD-RSH-CAM's screened stand-in single point with band energies, 2 runs (7 atoms, 54 k-points): 24 s (bands at 1 k-point) and 25 s (bands at 4 k-points) on 16 vCPUs.", "Our DFT code, r²SCAN single point (7 atoms, 54 k-points): 8 s on 4 vCPUs (Intel Xeon).", "Our DFT code, HSE06 single point with band energies, 2 runs (7 atoms, 54 k-points): 19 s (bands at 1 k-point) and 43 s (bands at 4 k-points) on 16 vCPUs (Intel Xeon).", "Our DFT code, r²SCAN single point with band energies (7 atoms, 128 k-points, bands at 4 k-points): 9 s on 4 vCPUs (Intel Xeon).", "Our DFT code, r²SCAN DFPT Γ-point phonons, permittivity and Born charges with their ground state (7 atoms, 96 k-points, further k-points of its own for the field's response): 44 s on 4 vCPUs (AMD EPYC 9R45).", "pydefect, finite-size charge corrections, 17 runs: 2 to 3 s each on 4 vCPUs, summing to 39 s.", "Its runs, timed or not, include those on the perfect crystal, and the semilocal search for the defect's structures."]}}